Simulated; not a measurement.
{"formula": "MgPd2ZnAl2", "space_group": "P-3m1", "property": "optical response and colour of a metal", "method": {"name": "r²SCAN", "program": "dft", "known_error": "In our tests on 21 metals, its reflectance near 633 nm missed the measured one by 4 percentage points in the median, but by 19 to 28 in copper, TiN and AuAl₂, and in an earlier test by 38 in VN."}, "notes": ["The spectrum is that of independent particles, without local fields or spin–orbit coupling. The free electrons' damping isn't calculated, but taken as 0.1 eV. The transitions between bands are smeared by 0.1 eV, and their lifetimes, which would smooth peaks and dips, are left out.", "A reflectance is a flat surface's at normal incidence, and the colour is that of its mirror reflection in daylight. They and ε are means over polarisations. The film is free-standing and has that mean ε, and the sunlight is AM1.5G. The sphere is far smaller than the wavelength, and a value for a range is a mean over photon energy. The dip is the lowest clear local minimum from 390 to 750 nm, and its place is only rough.", "The lowest plasmon is taken as the first energy at which ε₁ rises through zero with an ε₂ under 2, or under 5 if that zero is sharp. The strongest peak of energy loss can lie far higher. Over 8 eV ε₁ often grazes zero, so the plasmon can be many eV wide, and another zero could have counted. Its energy hasn't been tested against measurement."], "structure": {"cell": {"a": 4.369, "c": 5.394}, "sites": [["Mg", "1a", 0, 0, 0], ["Pd", "2d", "1/3", "2/3", 0.1967], ["Zn", "1b", 0, 0, 0.5], ["Al", "2d", "1/3", "2/3", 0.6832]], "relaxed_in": "r²SCAN", "starting_structure": "a calculated one from the Alexandria database"}, "values": {"unscreened_plasma_energy_of_free_electrons_eV": 6.86, "least_unscreened_plasma_energy_over_polarisations_eV": 5.79, "polarisation_of_plasmon_and_onset": "across c", "lowest_plasmon_eV": 15.55, "interband_onset_eV": null, "reflectance_percent": {"450 nm": 64, "550 nm": 61, "633 nm": 60, "650 nm": 60}, "permittivity_at_633_nm": {"ε1": -6.9, "ε2": 18}, "dip_in_reflectance": {"wavelength_nm": 600, "reflectance_percent": 59}, "interband_ε2": {"0.5 eV": 62, "0.75 eV": 31, "1 eV": 20, "1.25 eV": 18, "1.5 eV": 15, "2 eV": 17, "3 eV": 10, "5 eV": 5.3}, "plasmonic_quality_−ε1/ε2_at_633_nm": 0.38, "colour_CIELAB": {"L*": 82, "a*": 0, "b*": -3, "C*": 3}, "sunlight_absorbed_by_an_opaque_piece_percent": 30, "daylight_through_a_10_nm_film_percent": 23, "width_of_hyperbolic_range_eV": 0.0, "absorption_of_a_small_sphere_in_water_um2_per_um3": {"400 to 700 nm": 16, "700 to 1350 nm": 5.2}, "mean_interband_ε2_from_800_to_2500_nm": 26}, "ground_state": {"method": "r²SCAN", "program": "dft", "energy_above_hull_meV_per_atom": 85, "magnetic_order": "none"}, "notes_on_the_results": {"notes": ["The free electrons' plasma energy is 6.86 eV (7.3 across c and 5.8 along c). The plasmon is given for light polarised across c, where the crystal conducts best. That polarisation's ε₁ first rises through zero at 5.46 eV, but with an ε₂ of 5.8 that is too damped to count as a plasmon. The lowest zero that is sharp, or has little loss, is the plasmon at 15.55 eV.", "For light polarised across c, the ε₂ of the transitions between bands is already over 1 at 0.3 eV, the lowest energy that is looked at, so no onset is given. A clear window, in which it stays under 1 just above the plasmon, is looked for only where the plasmon lies under 5 eV.", "At 633 nm, by axis, ε is −9.8 + 20i across c and −1.2 + 15i along c. Depending on the polarisation, it reflects 65% across c and 51% along c, a contrast of 14 points.", "The absorption of a small sphere of it in water has no strong, clear peak between 0.5 and 5 eV, but rises to 82 μm² per μm³ by 5 eV. The sphere's plasmon needs ε₁ near −3.5 and a small ε₂.", "From 2.02 eV to 2.20 eV, ε₁ is negative for one polarisation and positive for another, and that is the widest of several such stretches. But to count as hyperbolic it has to be larger in size than ε₂ in both, and no such range is 0.05 eV wide. Within that stretch it comes nearest at 2.12 eV, where ε is −9.1 + 18i across c and 1.4 + 18i along c."]}, "run_times": {"this_property": ["r²SCAN single point with independent-particle optics (6 atoms, 800 k-points, 71 bands, k·p interpolation between the k-points): 57 s on 4 vCPUs (Intel Xeon)."]}}